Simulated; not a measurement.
{"film": "Mo", "face": "Mo(110)", "precursor": "MoHCp(CO)3", "co_reactants": ["CH3CH(CH3)OH"], "abbreviations": {"CpH": "cyclopentadiene, C5H6", "Cp": "cyclopentadienyl, C5H5"}, "about": "A calculated cycle of thermal atomic layer deposition (ALD), in growth on one face of the film itself, so it says nothing of nucleation on another material. Its values are calculated, and use a measurement only where they say so. The precursor and the process may never have been tried, and volatility wasn't calculated. * marks an adsorbed species, (g) a gas and (s) a solid. Formulas show which atoms are joined, and no multiple bonds.", "caveat": "In rev-vdW-DF2's tests of this slab with Cl, CO and an adatom, a finer k-mesh than the energies' moved an energy of adsorption by up to 0.03 eV (1.5%), a wider cell (where the site was the same) by 0.02 eV (0.8%), and more held layers by 0.02 eV (0.9%), where the percentages are of those energies' mean size. ", "series": ["Thermal ALD on Mo(110) with CH3CH(CH3)OH, in which the metal's precursor changes", "Thermal ALD on Mo(110) from MoHCp(CO)3, in which the co-reactant changes", "Thermal ALD from MoHCp(CO)3 and CH3CH(CH3)OH, in which the film or its face changes"], "conditions": "MoHCp(CO)3 at 10 Pa for 2 s, then CH3CH(CH3)OH at 100 Pa for 10 s, each followed by 5 s in vacuum.", "method": {"slab": "The slab was cut from the crystal at rev-vdW-DF2's lattice (a = 3.149 Å), and is 6.7 Å thick, with its lowest 50% of atoms held.", "dft": "Plane-wave PAW DFT in our DFT code. Each adsorbed fragment and each step was calculated alone on a slab about 11 to 14 Å wide. Learned potentials proposed poses and paths, and rev-vdW-DF2 gave the structures and the adsorbates' harmonic vibrations. r²SCAN+rVV10, optB88-vdW and RPBE are single points on those. optB88-vdW is close kin to rev-vdW-DF2, so their agreement shows little. RPBE has no dispersion, and can leave a molecule unbound on those structures, which acts as a false barrier to its landing, so its kinetics means little for bulky precursors.", "network": "The steps were listed by rule: the loss of each ligand, the scissions of small fragments, chosen transfers of H and of ligands, and the ways to volatile products. A step outside that list may be faster. A metal complex or silane that any of our cycles doses is taken only in the pose in which it lands, even where a step makes it on the face. Some have a form that is lower by 0.2 to about 2 eV, so such a step can be far too slow. A larger ligand breaks down only by the one or two routes that a rough search with the learned potential PET-MAD found easiest, and takes H in one order. That choice matters: for one Ru precursor, adding other cycles' carbon fragments cut the growth 7 to 600 times, and the precursor's own deposition thousands of times.", "rates": "Harmonic transition-state theory, on the adsorbates' own modes less a saddle's lowest, with those under 50 cm⁻¹ raised to that, and ideal gases with their full entropy. There's no tunnelling, and equivalent paths count once. Diffusion and a molecule's landing in its adsorbed state are assumed to have no barrier. An atom joins or leaves a solid, with no barrier, as a bare adatom. On a flat face a lone one usually lies well above the solid, so the last ligand may leave more easily at a real step or island. A metal atom can also do so with one of the face's O, as at a kink, and in a further run with one halogen. Either can give etching, which may or may not be real. Where DFT's layers of a compound film's own elements, or of Al or Zn, gather into islands, atoms also pass straight between those and the solids, which can speed etching as well as growth, though a step's values are a lone adatom's. Other atoms first have to leave theirs.", "simulation": "Our own mean-field rate equations, with 15 sites a nm² and nothing fitted to measurements, ran from the clean face for up to 100 cycles. Residues can go on building up for thousands, so even a growth that isn't marked as still changing may later fall, or stop. By-products never return, one with a metal, Si or B but no C or H leaves no faster than its vapour pressure in that functional allows (where it isn't also a reactant, and the calculated solids and 100 Pa of O2 can make it up; RPBE's is often many powers of ten above the others', and can give false etching), and the face keeps its structure. In a cycle, residues stay on top and block the face, and a solid that their chemical potentials favour is only noted. The precursor was also run by itself, on the steps that all its cycles on this face share, and once more with its metal's carbides, nitrides, oxides and phosphides free to grow and one atomic layer of the film within reach. Any carbon of its own can also become graphite, with no barrier, in a third such run, and in no other. In those three its own O, and its N except on a nitride, are crowded as its other fragments are. No other solid has a surface of its own, so the model can miss the growth of an oxide that ends a real window. The cycles ended sooner only where they repeated exactly, or were very slow to integrate. Any others are marked as still changing if their deposit varied by over 5% plus 0.005 atoms a nm² in the last 30, unless they swing. A swing's mean can depend on the time steps. Bare foreign adatoms that are under 1e-20 a site name no solid, unless the face also holds islands of them, or bare carbon chains.", "crowding": "A fragment's binding weakens as in DFT's layers of it, or of one with the same two or more atoms other than H, and steeply beyond the densest, which a small cell can make too sharp for a large ligand. Any other, and NH3, is raised by the layer's spreading pressure times its van der Waals footprint, and if it's volatile by at most its binding. Any attraction in DFT's layers is left out, unless single atoms gather into islands. A gas with a calculated vapour pressure counts as volatile above 1e-4 Pa, a sharp switch that can itself start or stop the growth. Only this cycle's own layers lend their curves, so another cycle on this face may crowd the same fragment differently. A molecule that may lie on top of the layer takes almost no room, so one that evaporates slowly can pile up past a layer. A metal complex's saddle is raised as its reactants are, and any other by the mean of its two sides. There are no hydrogen bonds between unlike species, so NH3 and H2O are hindered too much. In 5678 of our rev-vdW-DF2 calculations of a fragment or a saddle in a layer of another, made after this rule was chosen, the mean rise was 0.52 eV, and 0.80 eV by this rule, whose mean error was 0.50 eV (77% of the rises' mean size). 40% of those layers were of O, CO, Cl or F, and 75% on pure metals. A full layer can jam, since a step's products need their whole size in it, which can give a false lack of growth. Growth can be very sensitive to those sizes: making one residue 7% smaller cut one cycle's a hundredfold, and giving fragments that differ only in H their own sizes, in place of one, moved some onsets by over 200 K, in several functionals alike. The model also assumes that H crowds only H, that bare metal atoms crowd only each other, that a co-reactant's own O, N, halogen, Si, B, Al or Zn species crowd only each other (but for O beside a halide or oxide precursor), and that all the rest crowd each other. In DFT's layers those groups do crowd each other. The assumption stands in for a real layer's defects and for reactions on top of it, so the groups' amounts can add up to more than a real face holds. One further run has a single group. Where a layer was calculated in two cells, and its lone fragment binds more strongly in the wider one than in the narrower, that gain is left out, as is any smaller repulsion."}, "checks_against_measurements": ["This model missed our pass mark against published processes (70% of each outcome right, and temperatures within 50 K, better than guessing their median and 75% in order). So did an earlier version, whose cases guided its changes. It ran at its own doses, on flat faces, and is fitted to no case, but wasn't built blind to any. Growth counted, self-limited or not, at any temperature that the paper tried, unless one foreign solid stayed favoured. The figures are rev-vdW-DF2's. Its new cases are too few for a pass. Of 6 processes that grew the metal, it grew it in 3, but all of those are just old cases with one more dose. In 6 that grew an oxide or a nitride, it grew no metal, but nothing else either. For 7 precursors, its temperatures of decomposition were a mean 219 K from the published ones (42% of the absolute temperature; +162 K with its sign), or 120 K (23%; +40 K) if their carbon can become graphite, against 85 K for guessing their median. Many of the published ones are only upper bounds, and one is disputed. On the old cases, which are no test of the changes, it grew the metal in 19 of the 24 that did (RPBE in 4, and rev-vdW-DF2 in 2 if every adsorbate crowds every other), and wrongly in 3 of the 11 that didn't. It was off by 78 K (16%; +58 K) in 18 lowest reported temperatures of growth, against 47 K for guessing, and by 267 K (50%; +255 K) in 8 of decomposition, or 126 K (24%; +37 K) with graphite, against 86 K. Temperatures outside 50 to 650 °C count as those ends, and without graphite 9 of the 15 precursors didn't decompose below 650 °C. Most of the processes that grew the metal burn the ligands of Ru, Rh or Ir, and none confirms the model's growth from a chloride, or of a silicide or an aluminide.", "Against the tabulated enthalpies of 26 whole reactions of 12 precursors (halides, carbonyls and RuO₄), for each molecule of precursor, the mean absolute error was 1.57 eV (47% of the mean size) in rev-vdW-DF2, 1.59 (47%) in r²SCAN+rVV10, 1.94 (57%) in optB88-vdW and 1.76 (52%) in RPBE. Every one was too far uphill in every method, so the methods' spread doesn't show this error. VASP repeated three of them in all but RPBE, and was a further 0.05 to 0.36 eV uphill (2% to 13% of the error). In rev-vdW-DF2, 93 differences between them of over 0.3 eV (5.1 on average) were 15% off, and 95% had the right sign. So rev-vdW-DF2 missed our pass mark (0.5 eV and 15%). For 3 that burn two precursors' ligands, the mean absolute error was 5.53 eV (8.9% of the mean size) in rev-vdW-DF2, 4.46 (7.1%) in r²SCAN+rVV10, 5.67 (9.1%) in optB88-vdW and 4.88 (7.8%) in RPBE. So rev-vdW-DF2 missed our pass mark (the same).", "Against 15 barriers of small molecules on Ru, Rh, Ir and NiAl, derived from measurements (three are those of functionals that match molecular beams, one of them RPBE), the mean absolute error was 0.41 eV (46% of the mean size) in rev-vdW-DF2, 0.50 (55%) in r²SCAN+rVV10, 0.35 (39%) in optB88-vdW and 0.16 (18%) in RPBE. On average rev-vdW-DF2 put the 7 from the gas 0.56 eV (77%) too low, the 5 splittings on the surface 0.29 eV (31%) too low and the 3 recombinations 0.28 eV (22%) too high. In rev-vdW-DF2, 29 differences between them of over 0.2 eV (0.87 on average) were 58% off, and 86% had the right sign. So rev-vdW-DF2 missed our pass mark (0.2 eV and 25%, with differences under 50% off and 85% right in sign). RPBE met it. Trends between faces are barely tested. No measured case had a halogen, a precursor or a large ligand, or was on Mo or a silicide.", "Against 9 binding energies of H, O and small molecules on Ru, Rh and Ir, derived from measurements, the mean absolute error was 0.33 eV (29% of the mean size) in rev-vdW-DF2, 0.49 (43%) in r²SCAN+rVV10, 0.33 (29%) in optB88-vdW and 0.29 (25%) in RPBE. In rev-vdW-DF2, all of them were too strong. RPBE's error is mostly that of NH₃ and two alkanes, which it binds too weakly or not at all. In rev-vdW-DF2, 7 differences between them of over 0.2 eV (0.61 on average) were 25% off, and 100% had the right sign. So rev-vdW-DF2 missed our pass mark (0.2 eV and 25%, with differences under 50% off and 85% right in sign). Trends between faces are barely tested. No measured case had a halogen, a precursor or a large ligand, or was on Mo or a compound."], "this_network": {"fragments": 88, "steps": {"with a saddle": 126, "with no saddle on their lowest proposed path": 2, "with an estimated top": 6, "dropped, since a fragment of theirs falls apart by itself": 1}, "layers": 12}, "how_steps_are_given": "Each functional's list is the reaction energy and the barrier (electronic, in eV), and log10 of the rate constant per second at 200, 300 and 400 °C. All are for the bare face, and count from reactants that lie apart, so crowding changes them. A rate is the constant times each reactant's coverage, and a landing's is for one site at its dose's pressure. The bonds and the prefactor are rev-vdW-DF2's, and the prefactor goes with the electronic barrier at 300 °C. The lists of fastest steps rank only scissions, chosen transfers and desorption, and not additions or most other reverse steps, which may be faster.", "cycle": {"simulation": "rev-vdW-DF2's at 400 °C", "outcome": "no growth of Mo, with solid C favoured", "route": "A closed route for one unit of film, which doesn't run at any useful rate. It's pieced together from the commonest steps in any of that simulation's cycles, with a preference for taking up a co-reactant and for ordinary by-products.", "net": {"reaction": "MoHCp(CO)3(g) + 1/4 CH3CH(CH3)OH(g) → Mo(s) + 1/4 CH3C(CH3)O(g) + 13/8 CH2CHCCH(g) + 3/2 CO2(g)", "electronic energy, and free energy at 200, 300 and 400 °C with each gas at 1 bar, in eV": {"rev-vdW-DF2": [2.99, 1.27, 0.92, 0.58], "r²SCAN+rVV10": [3.19, 1.47, 1.12, 0.78], "optB88-vdW": [2.97, 1.25, 0.9, 0.55], "RPBE": [2.56, 0.84, 0.49, 0.14]}, "agreement": "The functionals agree on the sign at 300 °C, where they differ by up to 0.63 eV, or 73% of its mean size.", "by_other_methods": {"about": "Enthalpy at 298 K, partly from measurement. The gases and the solid's free atoms are in each method, in Gaussians, with rev-vdW-DF2's vibrations. The atoms condense by their elements' measured enthalpies of sublimation (CRC Handbook, 2000), and a compound forms from its elements in rev-vdW-DF2. It has no spin–orbit coupling, whose lowering of a heavy atom would put deposition further downhill. No rate or simulation uses it. Against the tabulated enthalpies of 12 reductions of gaseous halides and oxides by H₂, the mean absolute error was 0.46 eV (20% of the mean size) in ωB97M-V, 0.55 (23%) in ωB97M(2) and 0.35 (15%) in CCSD(T). So ωB97M-V missed our pass mark (0.5 eV and 15%). On the 26 reactions by which the slabs' methods were checked, the mean absolute error was 0.72 eV (21% of the mean size) in ωB97M-V, 0.85 (25%) in ωB97M(2) and 0.32 (9.4%) in CCSD(T). On the 3 that burn ligands, the mean absolute error was 1.68 eV (2.7% of the mean size) in ωB97M-V, 1.68 (2.7%) in ωB97M(2) and 0.32 (2.1%) in CCSD(T) (on the 1 that gave a value). No scored case had Rh or Ir.", "enthalpy_at_25_°C_eV": {"CCSD(T)": 2.43, "ωB97M-V": 2.11, "ωB97M(2)": 2.81}}}, "doses": [{"dose": "MoHCp(CO)3", "sum": "MoHCp(CO)3(g) + 1/4 CCHCHCC* → Mo(s) + 13/8 CH2CHCCH(g) + 3/2 CO2(g) + 5/8 C2*", "steps": [{"step": "MoHCp(CO)3(g) → MoHCp(CO)3*", "rev-vdW-DF2": [-5.47, 0.0, 3.7, 3.7, 3.6], "r²SCAN+rVV10": [-5.98, 0.0, 3.7, 3.7, 3.6], "optB88-vdW": [-5.23, 0.0, 3.7, 3.7, 3.6], "RPBE": [-2.89, 0.0, 3.7, 3.7, 3.6]}, {"step": "MoHCp(CO)3* → MoCp(CO)3* + H*, with no saddle by assumption", "note": "Many starts of MoHCp(CO)3* fell apart as they relaxed on the learned potential PET-MAD, so the simulation lets it split and rejoin with no saddle, beside any path that has one. DFT didn't test that.", "reaction_energy_eV": {"rev-vdW-DF2": -1.09, "r²SCAN+rVV10": -1.2, "optB88-vdW": -1.07, "RPBE": -1.14}}, {"step": "MoCp(CO)3* → MoCp(CO)2* + CO*", "rev-vdW-DF2": [0.14, 0.48, 8.3, 9.2, 9.8], "r²SCAN+rVV10": [0.05, 0.49, 8.3, 9.2, 9.8], "optB88-vdW": [0.1, 0.46, 8.5, 9.4, 10.0], "RPBE": [0.01, 0.44, 8.8, 9.6, 10.2], "bonds_at_the_saddle": "Mo–C 2.69 Å", "log10_prefactor": 13.4}, {"step": "CCHCHCC* → CHCC* + CHC*", "times": "1/4", "rev-vdW-DF2": [-0.28, 1.07, 2.7, 4.6, 5.9], "r²SCAN+rVV10": [-0.41, 1.03, 3.1, 4.9, 6.1], "optB88-vdW": [-0.2, 1.16, 1.7, 3.7, 5.1], "RPBE": [-0.21, 1.17, 1.6, 3.6, 5.1], "bonds_at_the_saddle": "C–C 1.90 Å", "log10_prefactor": 13.9}, {"step": "CHCC* → C2* + CH*", "times": "1/4", "rev-vdW-DF2": [-0.85, 0.48, 8.3, 9.1, 9.8], "r²SCAN+rVV10": [-0.97, 0.49, 8.2, 9.1, 9.7], "optB88-vdW": [-0.89, 0.47, 8.4, 9.2, 9.8], "RPBE": [-0.89, 0.48, 8.3, 9.2, 9.8], "bonds_at_the_saddle": "C–C 1.95 Å", "log10_prefactor": 13.4}, {"step": "CH* → C* + H*", "times": "5/4", "rev-vdW-DF2": [-0.01, 1.11, 2.3, 4.2, 5.5], "r²SCAN+rVV10": [-0.03, 1.18, 1.5, 3.5, 4.9], "optB88-vdW": [0.04, 1.17, 1.6, 3.6, 5.0], "RPBE": [0.16, 1.24, 0.9, 3.0, 4.5], "bonds_at_the_saddle": "C–H 1.53 Å", "log10_prefactor": 13.9}, {"step": "2 C* → C2*", "times": "11/8", "rev-vdW-DF2": [-0.13, 1.65, -4.3, -1.3, 0.9], "r²SCAN+rVV10": [-0.1, 1.72, -5.0, -1.9, 0.4], "optB88-vdW": [-0.21, 1.57, -3.5, -0.6, 1.4], "RPBE": [-0.35, 1.39, -1.5, 1.1, 2.8], "bonds_at_the_saddle": "C–C 2.06 Å", "log10_prefactor": 13.2}, {"step": "MoCp(CO)2* + H* → MoHCp(CO)2*", "rev-vdW-DF2": [0.35, 0.41, 8.5, 9.3, 9.9], "r²SCAN+rVV10": [0.42, 0.51, 7.5, 8.4, 9.1], "optB88-vdW": [0.37, 0.43, 8.3, 9.2, 9.7], "RPBE": [0.36, 0.36, 8.5, 9.3, 9.9], "bonds_at_the_saddle": "Mo–H 2.29 Å", "log10_prefactor": 12.9}, {"step": "MoHCp(CO)2* → MoHCp(CO)* + CO*", "rev-vdW-DF2": [0.32, 0.45, 8.3, 9.2, 9.7], "r²SCAN+rVV10": [0.26, 0.45, 8.3, 9.2, 9.8], "optB88-vdW": [0.24, 0.41, 8.7, 9.5, 10.0], "RPBE": [0.06, 0.41, 8.8, 9.5, 10.1], "bonds_at_the_saddle": "Mo–C 2.60 Å", "log10_prefactor": 13.1}, {"step": "MoHCp(CO)* → MoH(Cp)* + CO*", "note": "Its top isn't a converged saddle, but is held where a learned potential's was. In DFT further bonds parted beyond its top.", "rev-vdW-DF2": [0.61, 0.95, 3.4, 5.2, 6.4], "r²SCAN+rVV10": [0.66, 0.96, 3.2, 5.0, 6.3], "optB88-vdW": [0.7, 0.91, 3.9, 5.6, 6.7], "RPBE": [1.02, 1.02, 3.6, 5.4, 6.6], "log10_prefactor": 13.5}, {"step": "MoH(Cp)* → Mo(Cp)* + H*", "rev-vdW-DF2": [0.06, 0.33, 9.8, 10.4, 10.8], "r²SCAN+rVV10": [0.04, 0.34, 9.7, 10.3, 10.7], "optB88-vdW": [0.07, 0.36, 9.4, 10.1, 10.5], "RPBE": [0.06, 0.35, 9.6, 10.2, 10.6], "bonds_at_the_saddle": "Mo–H 2.90 Å", "log10_prefactor": 13.3}, {"step": "Mo(Cp)* → Mo* + (Cp)*", "rev-vdW-DF2": [-0.03, 0.15, 11.0, 11.3, 11.5], "r²SCAN+rVV10": [-0.05, 0.18, 10.7, 11.1, 11.3], "optB88-vdW": [-0.07, 0.11, 11.4, 11.7, 11.9], "RPBE": [-0.12, 0.11, 11.4, 11.6, 11.8], "bonds_at_the_saddle": "Mo–C 3.27 Å", "log10_prefactor": 12.6}, {"step": "(Cp)* → CHCHCHCHCH*", "rev-vdW-DF2": [-0.53, 0.63, 6.7, 7.8, 8.6], "r²SCAN+rVV10": [-0.61, 0.65, 6.6, 7.7, 8.5], "optB88-vdW": [-0.52, 0.66, 6.4, 7.6, 8.4], "RPBE": [-0.46, 0.69, 6.2, 7.4, 8.2], "bonds_at_the_saddle": "C–C 2.00 Å", "log10_prefactor": 13.4}, {"step": "CHCHCHCHCH* → CHCHCCHCH* + H*", "rev-vdW-DF2": [-0.44, 0.43, 10.5, 11.0, 11.4], "r²SCAN+rVV10": [-0.53, 0.4, 10.7, 11.2, 11.6], "optB88-vdW": [-0.42, 0.48, 9.9, 10.5, 11.0], "RPBE": [-0.38, 0.49, 9.8, 10.5, 10.9], "bonds_at_the_saddle": "C–H 1.54 Å", "log10_prefactor": 14.8}, {"step": "CHCHCCHCH* → CHCHCCH* + CH*", "rev-vdW-DF2": [-0.7, 0.56, 7.8, 8.7, 9.4], "r²SCAN+rVV10": [-0.83, 0.51, 8.3, 9.2, 9.8], "optB88-vdW": [-0.64, 0.67, 6.5, 7.7, 8.6], "RPBE": [-0.72, 0.61, 7.2, 8.2, 9.0], "bonds_at_the_saddle": "C–C 1.90 Å", "log10_prefactor": 13.6}, {"step": "C2* + H* → CHC*", "rev-vdW-DF2": [0.15, 1.15, 1.3, 3.4, 4.9], "r²SCAN+rVV10": [0.21, 1.24, 0.4, 2.6, 4.2], "optB88-vdW": [0.14, 1.19, 0.9, 3.0, 4.6], "RPBE": [0.1, 1.15, 1.3, 3.4, 4.9], "bonds_at_the_saddle": "C–H 1.39 Å", "log10_prefactor": 13.5}, {"step": "CHC* + H* → C2H2*", "times": "5/8", "rev-vdW-DF2": [0.03, 1.1, 2.0, 4.1, 5.5], "r²SCAN+rVV10": [0.08, 1.2, 1.0, 3.2, 4.8], "optB88-vdW": [0.01, 1.11, 1.9, 4.0, 5.4], "RPBE": [-0.01, 1.1, 2.0, 4.1, 5.5], "bonds_at_the_saddle": "C–H 1.69 Å", "log10_prefactor": 13.8}, {"step": "C2H2* + CHC* → CHCHCCH*", "times": "5/8", "rev-vdW-DF2": [0.95, 1.36, -1.6, 1.0, 2.7], "r²SCAN+rVV10": [1.09, 1.49, -2.9, -0.2, 1.8], "optB88-vdW": [0.95, 1.41, -2.1, 0.6, 2.4], "RPBE": [0.97, 1.42, -2.3, 0.4, 2.3], "bonds_at_the_saddle": "C–C 1.85 Å", "log10_prefactor": 12.9}, {"step": "CHCHCCH* + H* → CH2CHCCH*", "times": "13/8", "rev-vdW-DF2": [0.33, 0.84, 4.4, 6.0, 7.1], "r²SCAN+rVV10": [0.38, 0.91, 3.6, 5.3, 6.5], "optB88-vdW": [0.33, 0.87, 4.1, 5.7, 6.8], "RPBE": [0.28, 0.83, 4.5, 6.0, 7.1], "bonds_at_the_saddle": "C–H 1.61 Å", "log10_prefactor": 13.3}, {"step": "CH2CHCCH* → CH2CHCCH(g)", "times": "13/8", "rev-vdW-DF2": [4.9, 4.9, -33.1, -23.9, -17.5], "r²SCAN+rVV10": [5.35, 5.35, -37.8, -27.9, -20.9], "optB88-vdW": [4.64, 4.64, -30.2, -21.5, -15.5], "RPBE": [3.61, 3.61, -19.2, -12.5, -7.8], "log10_prefactor": 19.2}, {"step": "CO* → C* + O*", "times": "3/2", "rev-vdW-DF2": [-1.73, 0.83, 3.9, 5.4, 6.4], "r²SCAN+rVV10": [-1.88, 0.9, 3.1, 4.7, 5.8], "optB88-vdW": [-1.71, 0.82, 4.0, 5.4, 6.4], "RPBE": [-1.4, 1.03, 1.8, 3.6, 4.9], "bonds_at_the_saddle": "C–O 1.88 Å", "log10_prefactor": 12.7}, {"step": "CO* + O* → CO2*", "times": "3/2", "rev-vdW-DF2": [1.47, 1.74, -5.9, -2.7, -0.4], "r²SCAN+rVV10": [1.56, 1.86, -7.2, -3.8, -1.3], "optB88-vdW": [1.51, 1.76, -6.1, -2.8, -0.5], "RPBE": [1.58, 1.77, -6.2, -2.9, -0.6], "bonds_at_the_saddle": "C–O 1.66 Å", "log10_prefactor": 12.6}, {"step": "CO2* → CO2(g)", "times": "3/2", "rev-vdW-DF2": [1.55, 1.55, 0.1, 3.0, 5.0], "r²SCAN+rVV10": [1.77, 1.77, -2.2, 1.0, 3.3], "optB88-vdW": [1.54, 1.54, 0.2, 3.1, 5.1], "RPBE": [0.58, 0.58, 10.5, 11.6, 12.3], "log10_prefactor": 16.7}, {"step": "Mo* → Mo(s)", "reaction_energy_eV": {"rev-vdW-DF2": -1.12, "r²SCAN+rVV10": -1.18, "optB88-vdW": -1.03, "RPBE": -0.99}}]}, {"dose": "CH3CH(CH3)OH", "sum": "1/4 CH3CH(CH3)OH(g) + 5/8 C2* → 1/4 CH3C(CH3)O(g) + 1/4 CCHCHCC*", "steps": [{"step": "CH3CH(CH3)OH(g) → CH3CH(CH3)OH*", "times": "1/4", "rev-vdW-DF2": [-1.03, 0.0, 5.0, 5.0, 4.9], "r²SCAN+rVV10": [-1.19, 0.0, 5.0, 5.0, 4.9], "optB88-vdW": [-1.08, 0.0, 5.0, 5.0, 4.9], "RPBE": [-0.13, 0.0, 2.0, 1.9, 1.9]}, {"step": "CH3CH(CH3)OH* → CH3CH(CH3)O* + H*", "times": "1/4", "rev-vdW-DF2": [-1.58, 0.28, 11.7, 12.0, 12.1], "r²SCAN+rVV10": [-1.7, 0.29, 11.6, 11.9, 12.1], "optB88-vdW": [-1.6, 0.3, 11.5, 11.8, 12.0], "RPBE": [-1.34, 0.37, 10.8, 11.2, 11.5], "bonds_at_the_saddle": "O–H 1.18 Å", "log10_prefactor": 14.4}, {"step": "CH3CH(CH3)O* → CH3C(CH3)O* + H*", "times": "1/4", "rev-vdW-DF2": [0.02, 0.81, 5.9, 7.1, 8.0], "r²SCAN+rVV10": [-0.02, 0.83, 5.6, 6.9, 7.8], "optB88-vdW": [0.09, 0.9, 4.9, 6.2, 7.3], "RPBE": [0.21, 0.97, 4.2, 5.7, 6.8], "bonds_at_the_saddle": "C–H 1.57 Å", "log10_prefactor": 14.2}, {"step": "CH3C(CH3)O* → CH3C(CH3)O(g)", "times": "1/4", "rev-vdW-DF2": [1.91, 1.91, -1.8, 1.7, 4.1], "r²SCAN+rVV10": [2.15, 2.15, -4.3, -0.3, 2.4], "optB88-vdW": [1.95, 1.95, -2.1, 1.4, 3.9], "RPBE": [0.7, 0.7, 11.2, 12.4, 13.1], "log10_prefactor": 18.6}, {"step": "C2* + H* → CHC*", "times": "1/4", "values": "as above"}, {"step": "C2* → 2 C*", "times": "1/8", "rev-vdW-DF2": [0.13, 1.78, -5.2, -2.0, 0.3], "r²SCAN+rVV10": [0.1, 1.82, -5.6, -2.3, 0.1], "optB88-vdW": [0.21, 1.78, -5.1, -1.9, 0.4], "RPBE": [0.35, 1.74, -4.7, -1.5, 0.7], "bonds_at_the_saddle": "C–C 2.06 Å", "log10_prefactor": 13.7}, {"step": "C* + H* → CH*", "times": "1/4", "rev-vdW-DF2": [0.01, 1.12, 1.5, 3.6, 5.0], "r²SCAN+rVV10": [0.03, 1.21, 0.5, 2.7, 4.3], "optB88-vdW": [-0.04, 1.13, 1.4, 3.5, 4.9], "RPBE": [-0.16, 1.08, 1.9, 3.9, 5.3], "bonds_at_the_saddle": "C–H 1.53 Å", "log10_prefactor": 13.4}, {"step": "C2* + CH* → CHCC*", "times": "1/4", "rev-vdW-DF2": [0.85, 1.33, -1.2, 1.3, 3.1], "r²SCAN+rVV10": [0.97, 1.46, -2.5, 0.2, 2.1], "optB88-vdW": [0.89, 1.36, -1.5, 1.0, 2.8], "RPBE": [0.89, 1.37, -1.6, 1.0, 2.8], "bonds_at_the_saddle": "C–C 1.95 Å", "log10_prefactor": 13.0}, {"step": "CHCC* + CHC* → CCHCHCC*", "times": "1/4", "rev-vdW-DF2": [0.28, 1.34, -1.6, 0.9, 2.7], "r²SCAN+rVV10": [0.41, 1.44, -2.6, 0.1, 2.0], "optB88-vdW": [0.2, 1.36, -1.7, 0.8, 2.6], "RPBE": [0.21, 1.38, -2.0, 0.6, 2.4], "bonds_at_the_saddle": "C–C 1.90 Å", "log10_prefactor": 12.8}]}]}, "competing_reactions": {"fastest_steps_of_each_reactant_and_ligand": {"MoHCp(CO)3*": [{"step": "MoHCp(CO)3* → MoCp(CO)3* + H*", "rev-vdW-DF2": [-1.09, 0.01, 13.0, 13.1, 13.1], "r²SCAN+rVV10": [-1.2, 0.01, 13.0, 13.1, 13.1], "optB88-vdW": [-1.07, 0.01, 13.0, 13.1, 13.1], "RPBE": [-1.14, 0.01, 13.0, 13.1, 13.1], "bonds_at_the_saddle": "Mo–H 2.08 Å", "log10_prefactor": 13.1}, {"step": "MoHCp(CO)3* → MoHCp(CO)2* + CO*", "rev-vdW-DF2": [-0.61, 0.03, 12.3, 12.3, 12.4], "r²SCAN+rVV10": [-0.73, 0.01, 12.5, 12.5, 12.5], "optB88-vdW": [-0.61, 0.02, 12.4, 12.5, 12.5], "RPBE": [-0.77, 0.01, 12.5, 12.5, 12.5], "bonds_at_the_saddle": "Mo–C 2.45 Å", "log10_prefactor": 12.6}, {"step": "MoHCp(CO)3* → MoH(cyclo[CCHCHCHCH])(CO)3* + H*", "rev-vdW-DF2": [-0.04, 1.72, -2.4, 0.5, 2.5], "r²SCAN+rVV10": [-0.1, 1.82, -3.5, -0.4, 1.8], "optB88-vdW": [0.06, 1.82, -3.4, -0.3, 1.8], "RPBE": [0.2, 2.03, -5.7, -2.2, 0.2], "bonds_at_the_saddle": "C–H 1.54 Å", "log10_prefactor": 15.6}, {"step": "MoHCp(CO)3* → MoHCp(CO)3(g)", "rev-vdW-DF2": [5.47, 5.47, -38.0, -27.7, -20.6], "r²SCAN+rVV10": [5.98, 5.98, -43.4, -32.2, -24.4], "optB88-vdW": [5.23, 5.23, -35.4, -25.6, -18.8], "RPBE": [2.89, 2.89, -10.5, -5.0, -1.2], "log10_prefactor": 20.4}], "CH3CH(CH3)OH*": [{"step": "CH3CH(CH3)OH* → CH3CH(CH3)O* + H*", "values": "as above"}, {"step": "CH3CH(CH3)OH* → CH3CH(CH3)OH(g)", "rev-vdW-DF2": [1.03, 1.03, 6.5, 8.3, 9.5], "r²SCAN+rVV10": [1.19, 1.19, 4.8, 6.8, 8.2], "optB88-vdW": [1.08, 1.08, 5.9, 7.8, 9.1], "RPBE": [0.13, 0.13, 13.0, 13.1, 13.1], "log10_prefactor": 17.3}, {"step": "CH3CH(CH3)OH* → CH3CH(CH2)OH* + H*", "rev-vdW-DF2": [-0.52, 0.69, 6.6, 7.6, 8.3], "r²SCAN+rVV10": [-0.64, 0.69, 6.6, 7.6, 8.3], "optB88-vdW": [-0.44, 0.77, 5.8, 6.9, 7.7], "RPBE": [-0.16, 0.97, 3.6, 5.1, 6.2], "bonds_at_the_saddle": "C–H 1.54 Å", "log10_prefactor": 13.7}], "(Cp)*": [{"step": "(Cp)* → CHCHCHCHCH*", "values": "as above"}, {"step": "(Cp)* → cyclo[CCHCHCHCH]* + H*", "rev-vdW-DF2": [-0.31, 0.75, 6.2, 7.3, 8.2], "r²SCAN+rVV10": [-0.41, 0.75, 6.2, 7.4, 8.2], "optB88-vdW": [-0.29, 0.8, 5.7, 6.9, 7.8], "RPBE": [-0.27, 0.78, 5.9, 7.1, 8.0], "bonds_at_the_saddle": "C–H 1.51 Å", "log10_prefactor": 14.0}], "CO*": [{"step": "CO* → C* + O*", "values": "as above"}, {"step": "CO* → CO(g)", "rev-vdW-DF2": [1.97, 1.97, -4.7, -1.1, 1.4], "r²SCAN+rVV10": [2.17, 2.17, -6.7, -2.8, -0.1], "optB88-vdW": [1.91, 1.91, -4.0, -0.5, 1.8], "RPBE": [1.45, 1.45, 0.9, 3.5, 5.3], "log10_prefactor": 16.2}]}, "the_precursor_alone": {"about": "One dose and purge of the precursor on the clean face at 400 °C, in rev-vdW-DF2's simulation.", "gases_given_off_less_taken_up_per_nm2": {"CO(g)": 8.3, "H2(g)": 7.2, "MoHCp(CO)3(g)": -3.1, "CpH(g)": 0.72, "C2H2(g)": 0.03}, "left_on_each_nm2": {"C2*": 6.2, "O*": 1.1, "C*": 0.82}, "one_of_its_routes": "MoHCp(CO)3(g) → Mo(s) + CpH(g) + 3 CO(g)", "steps": [{"step": "MoHCp(CO)3(g) → MoHCp(CO)3*", "values": "as above"}, {"step": "MoHCp(CO)3* → MoCp(CO)3* + H*, with no saddle by assumption", "values": "as above"}, {"step": "MoCp(CO)3* → MoCp(CO)2* + CO*", "values": "as above"}, {"step": "MoCp(CO)2* + H* → MoHCp(CO)2*", "values": "as above"}, {"step": "MoHCp(CO)2* → MoHCp(CO)* + CO*", "values": "as above"}, {"step": "MoHCp(CO)* → MoH(Cp)* + CO*", "values": "as above"}, {"step": "MoH(Cp)* → Mo(Cp)* + H*", "values": "as above"}, {"step": "Mo(Cp)* → Mo* + (Cp)*", "values": "as above"}, {"step": "(Cp)* + H* → CpH*", "rev-vdW-DF2": [0.68, 0.93, 3.5, 5.2, 6.4], "r²SCAN+rVV10": [0.73, 0.98, 2.9, 4.7, 6.0], "optB88-vdW": [0.66, 0.98, 3.0, 4.7, 6.0], "RPBE": [0.63, 0.95, 3.3, 5.0, 6.2], "bonds_at_the_saddle": "C–H 1.48 Å", "log10_prefactor": 13.3}, {"step": "CpH* → CpH(g)", "rev-vdW-DF2": [2.52, 2.52, -8.9, -4.2, -0.9], "r²SCAN+rVV10": [2.81, 2.81, -12.0, -6.7, -3.1], "optB88-vdW": [2.36, 2.36, -7.2, -2.8, 0.3], "RPBE": [1.12, 1.12, 6.1, 8.1, 9.6], "log10_prefactor": 18.0}, {"step": "CO* → CO(g)", "times": "3", "values": "as above"}, {"step": "Mo* → Mo(s)", "values": "as above"}]}, "by_thermodynamics": {"about": "Each reactant's most favourable overall reaction by itself or with the film, whatever its rate, among the calculated solids and this network's gases, by rev-vdW-DF2's free energy at 300 °C.", "MoHCp(CO)3": {"reaction": "33/2 Mo(s) + MoHCp(CO)3(g) → 8 Mo2C(s) + 3/2 MoO2(s) + 3 H2(g)", "electronic energy, and free energy at 200, 300 and 400 °C with each gas at 1 bar, in eV": {"rev-vdW-DF2": [-9.75, -10.88, -10.96, -11.05], "r²SCAN+rVV10": [-9.44, -10.58, -10.65, -10.75], "optB88-vdW": [-9.63, -10.77, -10.84, -10.93], "RPBE": [-5.79, -6.93, -7.0, -7.09]}, "agreement": "The functionals agree on the sign at 300 °C, where they differ by up to 3.96 eV, or 40% of its mean size."}, "CH3CH(CH3)OH": {"reaction": "13/2 Mo(s) + CH3CH(CH3)OH(g) → 3 Mo2C(s) + 1/2 MoO2(s) + 4 H2(g)", "electronic energy, and free energy at 200, 300 and 400 °C with each gas at 1 bar, in eV": {"rev-vdW-DF2": [-1.43, -3.79, -4.09, -4.41], "r²SCAN+rVV10": [-0.98, -3.34, -3.64, -3.96], "optB88-vdW": [-1.47, -3.83, -4.13, -4.45], "RPBE": [-0.16, -2.52, -2.82, -3.14]}, "agreement": "The functionals agree on the sign at 300 °C, where they differ by up to 1.31 eV, or 36% of its mean size."}}, "decomposition_in_the_gas": {"method": "Single points in Gaussian bases in our DFT code, on PBE0-D3(BJ) structures, for the single steps that a search with the learned potential OrbMol-v2 found likeliest. Saddles have transition-state theory's rates, and bonds that break without one a ceiling, from rejoining at every collision. The rates are for 10 Pa of the vapour in 100 Pa of N2, and are forward ones alone, so less is lost where the products rejoin. Surfaces, chains and routes of several steps aren't counted, and can be far faster. Against 5 measured rates of silanes' and aluminium alkyls' eliminations at high pressure, the rates were off by a mean factor of 18.1 in ωB97M-V, 19.8 in PBE0-D3(BJ) and 86.0 in r²SCAN-D4. As free-energy barriers, in ωB97M-V, 8 differences between them of over 0.2 eV (0.68 on average) were 29% off, and 100% had the right sign. So ωB97M-V missed our pass mark (tenfold, with differences under 50% off and 85% right in sign). No transition metal's rate was checked, nor the slowing at low pressure. These rates aren't in the simulation.", "MoHCp(CO)3": {"fastest_at_400_°C": "MoHCp(CO)3 → MoHCp(CO)2 + CO", "log10 of a ceiling on the calculated channels' forward rate per second at 200, 300 and 400 °C": {"ωB97M-V": [-4.3, -0.5, 2.2], "PBE0-D3(BJ)": [-7.6, -3.2, -0.1], "r²SCAN-D4": [-8.1, -3.6, -0.4], "ωB97M(2)": [-6.0, -1.8, 1.1], "CCSD(T)": [-5.2, -1.2, 1.6]}}, "CH3CH(CH3)OH": {"fastest_at_400_°C": "CH3CH(CH3)OH → CH3CHCH2 + H2O", "log10 of the calculated channels' forward rate per second at 200, 300 and 400 °C": {"ωB97M-V": [-16.1, -10.9, -7.3], "PBE0-D3(BJ)": [-15.7, -10.5, -6.9], "r²SCAN-D4": [-14.0, -9.2, -5.6], "ωB97M(2)": [-16.6, -11.3, -7.6], "CCSD(T)": [-16.9, -11.6, -7.8]}}}}, "simulated_growth": {"about": "Simulated every 25 °C. Growth is the metal's atoms a nm² in the last cycle, and counts from 0.15. It's unlimited, as in chemical vapour deposition, if it's over 30 or if a dose of the precursor by itself still deposits over a quarter as much after 200 to 1,900 s of it, on the shared steps, which lack any traps or routes that this cycle's add. That deposit may then still be changing, by tenfold or more. What one reactant deposits otherwise is named at about that share, and etching is a net loss of the metal. Such rates assume an endless supply of gas. Self-limited growth needn't be saturated, since the cycle may clear the residues that stop a reactant by itself. A window is where growth is self-limited, the metal's share of the deposit is within 9 at.% of the film's, the precursor doesn't go on depositing with its residues, and no foreign solid is named. One is named only if it's favoured at the end of every dose (in unlimited growth, of the precursor's), among the elements and the incomplete set of compounds, nearly all binary, that were calculated. The face also has to hold over one atom a nm² of each of its foreign elements, even if only in whole ligands, so a solid may be favoured within a window too. Of several, the one that gains most for each of its atoms is named, though another may be more stable. All four functionals put every checked deposition from a halide, a carbonyl or RuO4 too far uphill, by about half of its enthalpy's mean size, so a lack of growth, or etching, may be false even where they agree.", "doubt": "The precursor's carbon has no sink in the model's main runs, so any that stays shuts the face, and limits the growth by assumption. A lack of deposition by the precursor alone, or a window's upper end, is therefore no sign that it's stable. In the other limit, if its carbon can also become graphite with no barrier, which may be too easy, the precursor alone first goes on depositing at 250 °C in rev-vdW-DF2. Only bare C atoms and chains become graphite, so any other fragments can jam the face, and delay that by over 100 K.", "rev-vdW-DF2": {"outcomes": {"50 to 650 °C": "no growth of Mo, with solid C favoured"}, "°C": [100, 150, 200, 250, 300, 350, 400], "Mo in a cycle": [0, 0, 0, 0, 0, 0, 0], "Mo from the precursor alone, with no sink for its carbon": [0, 0, 0.027, 0, 0, 0, 0], "Mo from the precursor alone, if its residues can form solids, and its carbon graphite, with no barrier": [0, 0, 0.021, 0.62, 7.1, 100, 1000], "still_changing_in_the_last_cycle": "200 °C", "C left in broken ligands by its first dose": [0, 0.014, 0.25, 3.3, 14, 14, 13], "at_400_°C_where_the_cycles_give_no_growth": {"left_on_each_nm2": {"C2*": 6.5, "O*": 1.9, "C*": 1.0, "CCHCHCC*": 0.13}}}, "r²SCAN+rVV10": {"outcomes": {"50 to 650 °C": "no growth of Mo, with solid C favoured"}, "°C": [100, 150, 200, 250, 300, 350, 400], "Mo in a cycle": [0, 0, 0.013, 0, 0, 0, 0], "Mo from the precursor alone, with no sink for its carbon": [0, 0, 0.0055, 0.027, 0, 0, 0], "Mo from the precursor alone, if its residues can form solids, and its carbon graphite, with no barrier": [0, 0, 0.0053, 0.14, 2.5, 32, 400], "C left in broken ligands by its first dose": [0, 0, 0.047, 0.86, 11, 14, 13], "at_400_°C_where_the_cycles_give_no_growth": {"left_on_each_nm2": {"C2*": 6.8, "O*": 1.6, "C*": 0.46, "CCHCHCC*": 0.069}}}, "optB88-vdW": {"outcomes": {"50 to 650 °C": "no growth of Mo, with solid C favoured"}, "°C": [100, 150, 200, 250, 300, 350, 400], "Mo in a cycle": [0, 0.008, 0, 0, 0, 0, 0], "Mo from the precursor alone, with no sink for its carbon": [0, 0, 0.0061, 0, 0, 0, 0], "Mo from the precursor alone, if its residues can form solids, and its carbon graphite, with no barrier": [0, 0, 0.14, 3.4, 30, 79, 420], "still_changing_in_the_last_cycle": "175 °C", "C left in broken ligands by its first dose": [0, 0.023, 0.58, 13, 14, 14, 13], "at_400_°C_where_the_cycles_give_no_growth": {"left_on_each_nm2": {"C2*": 6.2, "O*": 2.2, "C*": 1.3, "CCHCHCC*": 0.21}}}, "RPBE": {"outcomes": {"50 °C": "no growth of Mo, with solid Mo2C favoured", "75 to 225 °C": "no growth of Mo, with solid C favoured", "250 °C": "no growth of Mo, with solid C favoured; the precursor by itself deposits more if its residues can form Mo2C", "275 to 300 °C": "no growth of Mo, with solid C favoured; the precursor by itself deposits more if its residues can form MoC", "325 to 650 °C": "no growth of Mo, with solid C favoured"}, "°C": [100, 150, 200, 250, 300, 350, 400], "Mo in a cycle": [0.0075, 0.011, 0, 0, 0, 0, 0], "Mo from the precursor alone, with no sink for its carbon": [0, 0.011, 0.01, 0, 0, 0, 0], "the same if its residues can form solids": [0, 0.018, 0.018, 0.36, 1.2, 0, 0.0056], "Mo from the precursor alone, if its residues can form solids, and its carbon graphite, with no barrier": [0, 0.35, 10, 170, 1000, 7200, 26000], "still_changing_in_the_last_cycle": "125 °C", "earlier_cycles_that_did_grow_where_the_last_doesn't,_if_ten_or_more": {"150 °C": 11, "175 °C": 12, "200 °C": 13}, "C left in broken ligands by its first dose": [0, 0.94, 12, 14, 14, 14, 14], "at_400_°C_where_the_cycles_give_no_growth": {"left_on_each_nm2": {"C2*": 6.9, "O*": 1.0, "C*": 0.56}, "most_limiting_step": "None was found within a few cycles, but making C* + O* → CO* ten times faster both ways helps later. Over the last 20 of 200 more cycles the mean growth is 4.9e-06 with that haste, and 9.1e-07 without. No other step was followed so long."}}, "rev-vdW-DF2, if every adsorbate crowds every other": {"50 to 650 °C": "no growth of Mo, with solid C favoured"}}, "one_simulated_cycle": {"about": "Cycle 100 of rev-vdW-DF2's simulation at 400 °C, on each nm². Only the largest amounts are given.", "doses": [{"dose": "MoHCp(CO)3", "gases_given_off_less_taken_up": {}, "left_after_its_purge": {"C2*": 6.5, "O*": 1.9, "C*": 1.0, "CCHCHCC*": 0.13}}, {"dose": "CH3CH(CH3)OH", "gases_given_off_less_taken_up": {}, "left_after_its_purge": {"C2*": 6.5, "O*": 1.9, "C*": 1.0, "CCHCHCC*": 0.13}}]}, "simulated_window_up_to_400_°C": {"rev-vdW-DF2": "none", "r²SCAN+rVV10": "none", "optB88-vdW": "none", "RPBE": "none", "agreement": "No functional has one.", "rev-vdW-DF2, if every adsorbate crowds every other": "none"}}